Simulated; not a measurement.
{"formula": "AgMg2AlTe4", "space_group": "I-42m", "property": "lattice thermal conductivity", "of": {"temperature_K": 600}, "method": {"name": "the phonons' Boltzmann equation with three-phonon, four-phonon and isotope scattering, and wave-like tunnelling between branches, on forces from r²SCAN+rVV10", "program": "The DFT code, phono3py 4.13 and FourPhonon 1.3, with our own scripts for the force constants", "known_error": "In our tests near 300 K, some in PBEsol, crystals that were too anharmonic for this method or had imaginary modes came out at 0.3 to 4 times the measured value."}, "notes": ["The crystal is taken as perfectly ordered, and any mixing of its elements on one kind of site, as in a solid solution, would usually lower the conductivity, and greatly if their masses differ widely.", "Wavevectors q are in the reciprocal axes of the conventional cell.", "The values leave out spin–orbit coupling.", "The remaining notes are on the crystal's structure and ground state.", "r²SCAN+rVV10 puts Cu's and Ag's filled d levels too high, so such a compound's gap is typically 0.6 to 1.1 eV too narrow, and can close.", "With spin–orbit coupling a gap in r²SCAN+rVV10 is usually too narrow, so it needn't be nearer the real one than the gap without."], "caution": "Some of these results are doubtful; see the notes after them.", "values": {"conductivity_W_per_m_K": null}, "structure": {"cell": {"a": 6.402, "c": 12.414}, "sites": [["Ag", "2a", 0, 0, 0], ["Mg", "4d", 0, 0.5, 0.25], ["Al", "2b", 0, 0, 0.5], ["Te", "8i", 0.2378, 0.2378, 0.3794]], "relaxed_in": "r²SCAN+rVV10", "starting_structure": "a calculated one from the Alexandria database"}, "ground_state": {"method": "r²SCAN+rVV10", "program": "dft", "energy_above_hull_meV_per_atom": 6, "magnetic_order": "none"}, "notes_on_the_results": {"notes": ["The conductivity isn't settled, since in displacements as large as thermal motion's at 600 K the cubic forces are 31.2% of the harmonic ones, and we trust force constants of the lattice at rest only up to 30%. Its phonons' widths are on average 4.3% of their frequencies. The fitted force constants give no imaginary phonon.", "The solution itself came to 1.19 W/(m K), as a mean over directions. That and the figures below may be far off, and count as no values. In our tests, crystals that were too anharmonic mostly came out at 0.4 to 0.9 times their measured conductivities, but CuI at 4 times. The force constants were fitted to the forces in 140 randomly displaced supercells, with Born charges found by perturbation theory with r²SCAN.", "By direction, the solution came to 1.18 W/(m K) in the plane of a and b, and 1.22 along c.", "The heat capacity is 1.28 MJ/(m³ K). In displacements as large as classical thermal motion's, the cubic forces are 31% of the harmonic ones. The strongest bonds set that figure, which says little of a loosely held atom. Over all the modes, most of which carry little heat, the phonons' widths are on average 4.3% of their frequencies, and would be 1.7% without four-phonon scattering. Four-phonon collisions make 35% of the scattering of those that carry the heat.", "Half of the heat is carried by phonons below 22 cm⁻¹, and nine tenths below 72, in a spectrum that reaches 325 and whose widest gap runs from 142 to 240. Half is carried by free paths of over 43 nm, in modes that hold 0.44% of the heat capacity. Half is carried by phonons that are faster than 1.7 km/s, and half by those that live longer than 21 ps. These medians follow whichever modes still carry the heat, so more scattering can raise them.", "By frequency, in steps of 10 cm⁻¹ from zero, the shares of the heat are 16, 29, 21, 7, 5, 5, 6, 3, 3 and 2%, with 3% above 100. By branch, counted from the lowest at each wavevector, the first 6 carry 32, 28, 14, 3, 4 and 2%, and the other 18 together 17%.", "These are the 8 modes with the largest shares of the heat on this mesh of 1,210 wavevectors, each with its number of equivalent wavevectors, its frequency, speed and lifetime, and their joint share: branch 1 at q = (1/11, 0, 0), ×4, 9 cm⁻¹, 2.0 km/s, 200 ps, 6.9%; branch 2 at q = (1/11, 0, 0), ×4, 10 cm⁻¹, 2.0 km/s, 130 ps, 4.4%; branch 1 at q = (1/11, 0, 1/5), ×8, 10 cm⁻¹, 1.4 km/s, 110 ps, 3.4%; branch 3 at q = (1/11, 0, 0), ×4, 16 cm⁻¹, 3.4 km/s, 33 ps, 3.3%; branch 1 at q = (0, 0, 1/5), ×2, 11 cm⁻¹, 1.9 km/s, 160 ps, 3.1%; branch 2 at q = (0, 0, 1/5), ×2, 11 cm⁻¹, 1.9 km/s, 160 ps, 3.1%; branch 2 at q = (1/11, 0, 1/5), ×8, 16 cm⁻¹, 2.0 km/s, 45 ps, 3.0%; branch 3 at q = (0, 0, 1/5), ×2, 18 cm⁻¹, 3.3 km/s, 52 ps, 3.0%. The modes nearest Γ also stand for the longer waves that the mesh misses, so their shares, and those of the lowest frequencies, depend on the mesh. The four-phonon rates are sampled at random, so the lifetime and share of a mode that is scattered mostly that way can be far off.", "It would be 62% higher without four-phonon scattering, the same with one isotope of each element, and 1% lower by relaxation times, which treat every collision as resisting the flow. Tunnelling between modes gives 9% of it, or 0.11 W/(m K), which is left out of the shares of the heat above. Our own correction for the longest sound waves, which phono3py's mesh samples poorly, gives 15% of the conductivity. In grains of 100 nm, whose walls scatter every phonon, it is 0.79 W/(m K), or 66% as much. Of the heat in those grains, tunnelling aside, half is carried below 30 cm⁻¹ and nine tenths below 85, and the lowest three branches carry 60%. With the bulk crystal's tunnelling, the conductivity within such a grain is 0.80 W/(m K) along a, 0.80 along b and 0.77 along c. Tunnelling isn't calculated again for the mean values without four-phonon scattering, with one isotope of each element and in grains, but is held at 0.11 W/(m K).", "By the fitted force constants, the lowest optical mode at Γ is 38 cm⁻¹, moving the atoms mostly perpendicular to c, with 58% of its kinetic energy on Te and 34% on Ag; and the lowest mode of the waves that double the cell, at q = (1/2, 1/2, 0), is 31 cm⁻¹, moving the atoms mostly perpendicular to c, with 51% of its kinetic energy on Te and 45% on Ag. Under 40 cm⁻¹ the fit can be off by tens of cm⁻¹, and can hide a weak instability.", "At 600 K its phonons are strongly damped. Heat then also shifts their frequencies, which is left out, and can change the value by a third or more.", "A separate calculation of its harmonic spectrum, by frozen waves, found no imaginary mode at its own wavevectors."]}, "run_times": {"this_property": ["Drawing of randomly displaced supercells: 1 s on 4 vCPUs (AMD EPYC).", "r²SCAN+rVV10 single point, 128 runs: from 8 s (24 atoms, 12 k-points) to 24 s (40 atoms, 16 k-points) on 16 vCPUs (AMD EPYC), summing to 30 min.", "r²SCAN+rVV10 single point, 16 runs (24 atoms, 9 k-points): 18 to 38 s each on 4 vCPUs, summing to 7.2 min.", "r²SCAN DFPT permittivity and Born charges with their ground state (8 atoms, 75 k-points, 7×7×7 k-mesh for the density and further k-points of its own for the field's response): 48 s on 16 vCPUs (AMD EPYC).", "phono3py and FourPhonon, phonon Boltzmann transport with three-phonon scattering and randomly sampled four-phonon processes, after a fit of force constants to given forces (8 atoms, 1,210 three-phonon q-points): 3.4 min on 16 vCPUs (AMD EPYC).", "Together these used 9.5 vCPU-hours."]}}